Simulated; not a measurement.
{"formula": "WSe2", "space_group": "P-6m2", "property": "large polarons", "method": {"name": "r²SCAN+rVV10, by Fröhlich's model and Feynman's solution of it, from the band masses, the Born charges and the vibrations at Γ, with the response to a field in r²SCAN", "program": "dft", "known_error": "In our tests on six simple semiconductors and halides, the electrons' coupling lay within 20% of the value that follows from measurements in five (listed by Devreese, arXiv:cond-mat/0004497) and was half of it in CuCl (whose measured phonon we took from memory), and holes, edges of d or f bands and compounds of Pb, Bi or Po weren't tested."}, "notes": ["Spin–orbit coupling is left out. Where an edge is made of the levels of W or Se, other than s levels, it can change that carrier's mass severalfold, and the other values change with the mass.", "Masses are in electron masses, at the polar phonons' energy from each band edge, and α is the Fröhlich coupling. The model leaves out short-range forces, which can trap a carrier whatever its α.", "Here k is in the reciprocal vectors of the cell that is given.", "The remaining notes are on the crystal's structure and ground state.", "The gap in r²SCAN+rVV10 is typically 20 to 30% too narrow, by our tests."], "caution": "Some of these results are doubtful; see the notes after them.", "structure": {"cell": {"a": 3.299, "c": 20.329}, "sites": [["W", "1a", 0, 0, 0], ["W", "2h", "1/3", "2/3", 0.3234], ["Se", "2g", 0, 0, 0.2415], ["Se", "2g", 0, 0, 0.4053], ["Se", "2h", "1/3", "2/3", 0.0819]], "relaxed_in": "r²SCAN+rVV10", "starting_structure": "a calculated one from the Alexandria database"}, "values": {"electron_frohlich_coupling": 0.014, "electron_polaron_binding_meV": 0.44, "electron_polaron_mass_m_e": 0.53, "hole_frohlich_coupling": 0.018, "hole_polaron_binding_meV": 0.59, "hole_polaron_mass_m_e": 0.93, "mean_longitudinal_polar_phonon_meV": 32}, "ground_state": {"method": "r²SCAN+rVV10", "program": "dft", "energy_above_hull_meV_per_atom": 9, "magnetic_order": "none"}, "notes_on_the_results": {"notes": ["ε∞ is 11.15 and ε₀ is 11.3, and 1/ε∞ − 1/ε₀, as a mean over directions, is 0.000921. The longitudinal polar modes that screen most lie between 31 and 38 meV.", "Electrons, at a point near k = (0.18, 0.18, 0): the conductivity mass is 0.53, and α uses ⟨√m⟩² = 0.53. Summed over the polar modes, α is 0.01, and with a mean phonon of 32 meV the length √(ħ/2mω) is 15.1 Å. The polaron is bound by 0.44 meV, and its mass is 0.53.", "Holes, at A: the conductivity mass is 0.93, and α uses ⟨√m⟩² = 0.93. Summed over the polar modes, α is 0.02, and with a mean phonon of 32 meV the length √(ħ/2mω) is 11.3 Å. The polaron is bound by 0.59 meV, and its mass is 0.93.", "The lowest vibration at Γ, at 4 cm⁻¹, is too near zero to tell whether the crystal would distort.", "In this method a strain lowers the structure's energy, so it is mechanically unstable, and these values are for it undistorted.", "With so narrow a calculated gap, ε∞ and a light band's mass can be far off, and the polarons' values with them.", "The remaining notes are on the crystal's structure and ground state.", "The crystal lies 9 meV per atom above another structure of this formula, a measured one (COD 9012193) in space group P6_3/mmc."]}, "run_times": {"this_property": ["r²SCAN+rVV10 finite-difference Γ-point phonons with their ground state (9 atoms, 128 k-points): 44 s on 16 vCPUs (AMD EPYC).", "r²SCAN DFPT permittivity and Born charges with their ground state (9 atoms, 128 k-points, 242-point k-mesh for the density and further k-points of its own for the field's response): 48 s on 16 vCPUs (AMD EPYC).", "r²SCAN+rVV10 single point with band energies (9 atoms, 98 k-points, bands at 197 k-points): 10 s on 16 vCPUs (AMD EPYC).", "r²SCAN+rVV10 single point with band energies, 2 runs (9 atoms, 98 k-points): 10 s (bands at 1 k-point) and 19 s (bands at 42 k-points) on 4 vCPUs (AMD EPYC).", "Together these used 29 vCPU-minutes."]}}